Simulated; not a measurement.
{"formula": "La5Au2In", "space_group": "I4/mcm", "property": "Mössbauer parameters", "of": {"nucleus": "197Au"}, "method": {"name": "r²SCAN", "program": "dft", "known_error": "Those of linear gold(I) were 11 to 38% too small, and those of square-planar gold(III) up to 1.9 mm/s off, most of all where the measured one is near zero. These runs use the DFT code's usual PAW data, as the ground state did."}, "notes": ["The hyperfine field rests on the calculated magnetic order, leaves out its orbital and dipolar parts, which can be as large, and isn't given as a value. It has hardly been tested at this nucleus, and may be several times off.", "Spin–orbit coupling is left out, which can move the gradients at and beside Au and In. In our tests it moved some heavy elements' by next to nothing, and Bi's in Bi₂Se₃ by over half.", "The gradients are those of the magnetic state, whose order, uneven filling of the orbitals or slight distortion can give a site a gradient or an asymmetry that the structure's symmetry forbids.", "Where the asymmetry is near 1, the signs and Vzz's axis say little.", "The line was fitted to shifts from −1.47 to +2.45 mm/s, so one outside that range may be further off."], "caution": "The crystal's structure or ground state is in some doubt; see the notes after the results.", "structure": {"cell": {"a": 8.444, "c": 14.006}, "sites": [["La", "4c", 0, 0, 0], ["La", "16l", 0.1572, 0.6572, 0.1444], ["Au", "8h", 0.3651, 0.8651, 0], ["In", "4a", 0, 0, 0.25]], "relaxed_in": "r²SCAN", "starting_structure": "a calculated one from the Alexandria database"}, "values": {"sites": {"Au": {"isomer_shift_mm_per_s": null, "quadrupole_splitting_mm_per_s": 1.09, "Vzz_1e21_V_per_m2": 8.94, "asymmetry": 0.99, "contact_hyperfine_field_T": null}}}, "ground_state": {"method": "r²SCAN", "program": "dft", "energy_above_hull_meV_per_atom": 12, "magnetic_order": "ferromagnetic"}, "notes_on_the_results": {"notes": ["The parameters are for atoms at rest. Velocities are for the γ ray of 77.3 keV. The splitting has the sign of eQVzz, for the ground level's tabulated quadrupole moment Q of +547 mb (Stone, IAEA, INDC(NDS)-0833, 2021).", "At Au the isomer shift comes out as +7.03 mm/s.", "At Au the asymmetry is so near 1 that the quadrupole splitting and Vzz have no sign.", "At Au the calculation gives a contact hyperfine field of +19.6 T, counted as positive along the crystal's net spin moment.", "By Löwdin's projections in the DFT code, Au's d orbitals hold 9.53 electrons, and dxy + dx²−y² − (dxz + dyz)/2 − dz² is 0.00, with z along the axis of Vzz. These counts move charge from anions to cations, so they compare only between sites with like neighbours, and to about 0.03 electron. A positive imbalance makes Vzz more positive, but uneven p orbitals, which aren't counted, often outweigh it.", "The isomer shift is against a source in Pt, from the density at the nucleus by a straight line that is fitted to the measured shifts of 12 sites. It misses those by nearly a fifth of their range, so the shift isn't given as a value.", "The remaining notes are on the crystal's structure and ground state.", "DFT often gives a metal weak moments that the real one lacks, so this one's may not be real."]}, "run_times": {"this_property": ["r²SCAN single point with electric field gradients (16 atoms, 432 k-points, spin-polarised): 4.2 min on 16 vCPUs (Intel Xeon).", "r²SCAN single point with electric field gradients on a coarser k-mesh as a check (16 atoms, 200 k-points, spin-polarised): 4.4 min on 4 vCPUs (Intel Xeon).", "r²SCAN single point (16 atoms, 200 k-points, spin-polarised): 67 s on 16 vCPUs (AMD EPYC).", "Together these used 1.7 vCPU-hours."]}}